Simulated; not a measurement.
{"formula": "MnWO4", "space_group": "P2/c", "property": "lattice thermal conductivity", "of": {"temperature_K": 600}, "method": {"name": "the phonons' Boltzmann equation with three-phonon, four-phonon and isotope scattering but none by spins, and wave-like tunnelling between branches, on forces from r²SCAN+U", "program": "The DFT code, phono3py 4.13 and FourPhonon 1.3, with our own scripts for the force constants", "known_error": "In our test of r²SCAN near 300 K on 7 crystals with such strongly damped phonons, it was typically a factor of 1.4 from the measured value, and mostly too low. None of those was a metal or a magnet, or held hydrogen."}, "notes": ["The conductivity is a mean over directions, for the perfect lattice as it is at 0 K, whether or not that survives to this temperature.", "The force constants were fitted to the forces in 58 randomly displaced supercells, with Born charges found by perturbation theory with PBEsol+U, on the crystal as relaxed in that, with a U of 3.9 eV on Mn and 6.2 eV on W.", "The forces are those of the antiferromagnetic state that was calculated, at 0 K. Heat that the spins carry is left out, and so is their scattering of phonons. That scattering would lower the lattice's part, above all where the spins are disordered. In our test at 300 K, MnF₂, MnO and MnTe, and NiO and Fe₂O₃ with a U, came out at 0.7 to 1.4 times their measured conductivities, but Cr₂O₃ at 3.4 times.", "The strongest bonds set the cubic forces' share, which says little of a loosely held atom.", "The carriers' medians are weighted by the heat that each mode carries, and that of the free path needn't be the product of the other two. These medians follow whichever modes still carry the heat, so more scattering can raise them.", "The carriers' speed along a direction is only its part that way, and the figures that name no direction are of the mean.", "Branches are counted from the lowest at each wavevector.", "The phonons' mesh has 729 wavevectors, and a listed mode's share of the heat is that of all its equivalent wavevectors together. The modes nearest Γ also stand for the longer waves that the mesh misses, so their shares, and those of the lowest frequencies, depend on the mesh.", "Tunnelling between branches is in the conductivity, and is left out of the shares of the heat and of the medians.", "The grains' walls are taken to scatter every phonon. The values by axis within one grain have the bulk crystal's tunnelling.", "The heat capacity and the diffusivity too are the vibrations' alone.", "Wavevectors q are in the reciprocal axes of the conventional cell.", "The values leave out spin–orbit coupling.", "The remaining notes are on the crystal's structure and ground state.", "In our tests on oxides of divalent Mn or Ni, the gap in r²SCAN with a U was mostly too narrow, by up to 1.8 eV.", "r²SCAN+U can choose the wrong magnetic order, or give one to a crystal that really has none."], "caution": "Some of these results are doubtful; see the notes after them.", "values": {"conductivity_W_per_m_K": 2.9, "conductivity_by_axis_W_per_m_K": {"a": 2.8, "b": 2.0, "c": 4.0}, "isotopically_pure_conductivity_W_per_m_K": 2.9, "conductivity_in_100_nm_grains_W_per_m_K": 2.5, "conductivity_by_axis_within_one_100_nm_grain_W_per_m_K": {"a": 2.4, "b": 1.7, "c": 3.5}, "frequency_below_which_heat_is_carried_in_100_nm_grains_cm-1": {"50%": 83, "90%": 523}, "percent_of_heat_by_the_lowest_three_branches_in_100_nm_grains": 58, "lattice_thermal_diffusivity_mm2_per_s": 0.89, "isochoric_heat_capacity_MJ_per_m3_K": 3.28, "heat_carriers": {"median_free_path_nm": 7.6, "median_speed_km_per_s": 2.6, "median_lifetime_ps": 3.0, "percent_of_heat_capacity_that_carries_half_the_heat": 1.5}, "heat_carriers_along_the_best_direction": {"median_speed_km_per_s": 2.0, "median_lifetime_ps": 3.0, "percent_of_heat_capacity_that_carries_half_the_heat": 1.2}, "heat_carriers_along_the_worst_direction": {"median_speed_km_per_s": 1.8, "median_lifetime_ps": 3.9, "percent_of_heat_capacity_that_carries_half_the_heat": 0.47}, "frequency_below_which_heat_is_carried_cm-1": {"50%": 70, "90%": 399}, "percent_of_heat_by_frequency_cm-1": {"0 to 100": 65, "100 to 200": 13, "200 to 300": 8, "300 to 400": 4, "400 to 500": 1, "500 to 600": 1, "600 to 700": 2, "700 to 800": 3, "over 800": 3}, "percent_of_heat_by_branch": {"1": 22, "2": 20, "3": 22, "4": 5, "5": 1, "6": 2, "7 to 36": 27}, "modes_that_carry_the_most_heat": [{"branch": 3, "at": "q = (0, 0, 1/9)", "equivalent_wavevectors": 2, "frequency_cm-1": 45, "speed_km_per_s": 5.9, "lifetime_ps": 14, "percent_of_heat": 3.1}, {"branch": 3, "at": "q = (1/9, 0, 0)", "equivalent_wavevectors": 2, "frequency_cm-1": 40, "speed_km_per_s": 5.1, "lifetime_ps": 16, "percent_of_heat": 2.8}, {"branch": 1, "at": "q = (1/9, 1/9, 0)", "equivalent_wavevectors": 4, "frequency_cm-1": 25, "speed_km_per_s": 2.6, "lifetime_ps": 30, "percent_of_heat": 2.1}, {"branch": 3, "at": "q = (0, 1/9, 0)", "equivalent_wavevectors": 2, "frequency_cm-1": 32, "speed_km_per_s": 4.9, "lifetime_ps": 16, "percent_of_heat": 2.0}, {"branch": 3, "at": "q = (0, 1/9, 1/9)", "equivalent_wavevectors": 4, "frequency_cm-1": 54, "speed_km_per_s": 5.3, "lifetime_ps": 6.2, "percent_of_heat": 1.8}, {"branch": 2, "at": "q = (1/9, 1/9, 0)", "equivalent_wavevectors": 4, "frequency_cm-1": 31, "speed_km_per_s": 3.2, "lifetime_ps": 11, "percent_of_heat": 1.2}, {"branch": 2, "at": "q = (0, 0, 1/9)", "equivalent_wavevectors": 2, "frequency_cm-1": 23, "speed_km_per_s": 3.1, "lifetime_ps": 19, "percent_of_heat": 1.2}, {"branch": 2, "at": "q = (1/9, 0, 0)", "equivalent_wavevectors": 2, "frequency_cm-1": 24, "speed_km_per_s": 3.0, "lifetime_ps": 19, "percent_of_heat": 1.2}], "heat_capacity_weighted_anharmonic_linewidth_percent_of_frequency": 4.2, "cubic_forces_at_classical_thermal_displacements_percent_of_harmonic": 21, "four_phonon_percent_of_heat_carrying_phonons_scattering": 10, "tunnelling_percent_of_conductivity": 16}, "structure": {"cell": {"a": 4.824, "b": 5.772, "c": 5, "beta": 91.1}, "sites": [["Mn", "2e", 0, 0.1816, 0.25], ["W", "2f", 0.5, 0.6799, 0.25], ["O", "4g", 0.2483, 0.1263, 0.6048], ["O", "4g", 0.2898, 0.3969, 0.0578]], "relaxed_in": "r²SCAN+U (U = 1.7 eV on Mn and 3 eV on W)", "starting_structure": "a measured one from the Crystallography Open Database"}, "ground_state": {"method": "r²SCAN+U", "program": "dft", "energy_above_hull_meV_per_atom": 0, "magnetic_order": "antiferromagnetic"}, "notes_on_the_results": {"notes": ["The conductivity would be 10% higher without four-phonon scattering, and unchanged in the relaxation-time approximation.", "Our own correction for the longest sound waves, which phono3py's mesh samples poorly, gives 10% of the conductivity.", "Tunnelling isn't calculated again for the mean values without four-phonon scattering, with one isotope of each element and in grains, but is held at 0.47 W/(m K).", "By the fitted force constants, the lowest optical mode at Γ is 91 cm⁻¹, moving the atoms mostly along a, with 82% of its kinetic energy on W and 10% on Mn; and the lowest mode of the waves that double the cell, at q = (0, 1/2, 0), is 52 cm⁻¹, moving the atoms mostly along a, with 70% of its kinetic energy on W and 20% on Mn.", "At 600 K its phonons are strongly damped. Heat then also shifts their frequencies, which is left out, and can change the value by a third or more.", "A separate calculation of its harmonic spectrum, by frozen waves, found no imaginary mode at its own wavevectors."]}, "run_times": {"this_property": ["Drawing of randomly displaced supercells: 2 s on 4 vCPUs (AMD EPYC).", "r²SCAN+U single point, 6 runs (spin-polarised): from 3 s (72 atoms, 2×2×2 k-mesh) to 4 s (120 atoms, 6 k-points) on one H100 GPU, summing to 24 s.", "r²SCAN+U single point, 39 runs (spin-polarised): from 46 s (72 atoms, 2×2×2 k-mesh) to 11 min (96 atoms, 6 k-points) on 4 vCPUs, summing to 91 min.", "r²SCAN+U single point, 17 runs (spin-polarised): from 21 s (72 atoms, 2×2×2 k-mesh) to 2.9 min (120 atoms, 6 k-points) on 16 vCPUs, summing to 14 min.", "PBEsol+U single point, 2 runs (24 atoms, spin-polarised): 18 s (36 k-points) and 46 s (144 k-points) on 4 vCPUs (Intel Xeon 6975P-C).", "PBEsol+U relaxation (24 atoms, 36 k-points, spin-polarised, 7 steps): 66 s on 4 vCPUs (Intel Xeon Platinum 8375C).", "PBEsol+U single point with band energies, 2 runs (24 atoms, 144 k-points, spin-polarised): 17 s (bands at 20 k-points) and 19 s (bands at 94 k-points) on 16 vCPUs (AMD EPYC).", "PBEsol+U single point with band energies (24 atoms, 144 k-points, bands at 35 k-points, spin-polarised): 53 s on 4 vCPUs (Intel Xeon 6975P-C).", "PBEsol+U DFPT permittivity and Born charges with their ground state (24 atoms, 75 k-points, 144-point k-mesh for the field's response in a reduced basis, spin-polarised): 7.5 min on 16 vCPUs (Intel Xeon).", "phono3py and FourPhonon, phonon Boltzmann transport with three-phonon scattering and randomly sampled four-phonon processes, after a fit of force constants to given forces (12 atoms, 729 three-phonon q-points): 6.6 min on 16 vCPUs (AMD EPYC).", "Together these used 14 vCPU-hours and 24 s of an H100."]}}